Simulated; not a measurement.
{"molecule": "Sc(OEt)3", "what": "How triethoxoscandium ionises, takes up an electron and breaks into ions, in the gas", "formula": "C6H15O3Sc", "ligands": {"OEt": "ethoxo"}, "about": "Each species is calculated as one molecule in vacuum, in its lowest form found. Molecules are chosen to fill series, and some have never been made.", "series": ["The ions of M(OEt)3, in the gas", "The ions of Sc(OEt)2X, in the gas", "The ions of ScX3, in the gas", "The ions of ScH₃₋ₙ(OEt)ₙ, in the gas", "The ions of ScCl₃₋ₙ(OEt)ₙ, in the gas", "The ions of Sc(NH2)₃₋ₙ(OEt)ₙ, in the gas", "The ions of Sc(OH)₃₋ₙ(OEt)ₙ, in the gas", "Ions by the loss of OEt from M(OEt)3, in the gas", "Ions by the loss of OEt from Sc(OEt)2X, in the gas", "Ions by the loss of X from Sc(OEt)2X, in the gas", "Ions by the loss of X from ScX3, in the gas"], "method": {"program": "PySCF 2.15.1, with density fitting. Our own code converges most of its orbitals, by direct minimisation, moves the atoms, and does some of its sums in a faster order.", "structures": "Relaxed in ωB97X-D3(BJ) and def2-TZVP (def2-SVP on C and H past 12 atoms), with core potentials beyond Kr, and with diffuse s and p functions for an anion. Differences of its forces gave the harmonic vibrations. Hirshfeld's charges and spins rest on spherical, spin-restricted Hartree–Fock atoms in their ground configurations, with fractional fillings.", "search": "A neutral's shapes, conformers and spins were searched with the learned potential OrbMol-v2, and then with DFT. Each ion was relaxed in its likely spins, first in def2-SVP, from the neutral's structure, from forms that the potential proposed and, with up to 8 atoms, from stretched and bent ones. It's the lowest form that any start reached, even if its bonds changed. Other isomers weren't searched for, and may lie lower.", "energies": "Differences of single points on those structures, with all electrons and scalar relativity (X2C), in x2c-TZVPPall with diffuse s, p and d functions (on H, x2c-TZVPall with a diffuse s). Each electronic state is the lowest found in ωB97X-D3(BJ), and the other methods start from it. Open shells are unrestricted, and so is a singlet where that was found to lower it. The main method is ωB97M-V, whose VV10 term is added after convergence, and B2GP-PLYP is a double hybrid. Each species has the spin that is lowest in ωB97M-V, unless all three other functionals put another lower. PBE0, and r²SCAN more so, tend to spread a hole or an extra electron too widely, which makes such ions too stable. An anion counts only if it holds its electron, in ωB97M-V and at its own structure, since the energy of one that doesn't depends on the basis.", "shared_terms": "Every method's value includes the same spin–orbit shift, from two-component X2C with Boettger's screening, in a split-valence basis, with 30% exact and 70% non-collinear Slater exchange, whose spin part is scaled where a transition metal's spin would otherwise change. In tests that scaling itself lowered a state by up to 0.14 eV (2% of an ionisation energy), and which states had it isn't recorded. The shift can also miss much of a degenerate level's lowering, which matters most in small radicals of heavy metals. Adiabatic values and thresholds are for 0 K, with the same unscaled zero-point energies. Vertical ones have none. An affinity is positive where the anion lies below the neutral.", "neutrals_whose_search_was_refined_in_PBE0-D3(BJ)_in_dft": ["Sc(OEt)3", "Sc(OEt)2", "OEt"]}, "checks_against_measurements": ["On 24 measured vertical ionisation energies of transition metals' compounds (d⁰ and d¹⁰ halides and oxides, metallocenes and two carbonyls), ωB97M-V is off by a mean of 0.22 eV (2.3%), which passes the limit of 5% that was set beforehand, as do its trends. It had no case like this one, so this counts as unchecked.", "On 23 measured adiabatic ionisation energies of transition metals' compounds (small oxides, carbonyls, Cp compounds and three monofluorides), ωB97M-V is off by a mean of 0.22 eV (2.9%), which passes the limit of 5% that was set beforehand, as do its trends. It had no case like this one, so this counts as unchecked.", "On 36 measured adiabatic electron affinities of transition metals' compounds (mostly oxides and carbonyls, with only two halides), ωB97M-V is off by a mean of 0.20 eV (9.8%), which passes the limit of 12% that was set beforehand, as do its trends. It had no case like this one, so this counts as unchecked.", "On 14 measured vertical detachment energies (two thirds of them of metal halides' closed-shell anions), ωB97M-V is off by a mean of 0.13 eV (2.7%), but that is too few to judge. It gave no value for 1 more. Its mean signed error is -2.0%, and its largest is 0.22 eV. Its differences between related molecules are 17% off, and 5 of the 5 that are clearly not zero have the right sign. The other methods' mean errors are PBE0-D3(BJ) 11.1% on 14, r²SCAN-D4 15.0% on 14, B2GP-PLYP-D3(BJ) 5.4% on 14, CCSD(T) 1.2% on 14.", "On 16 measured thresholds of dissociative ionisation (of halomethanes, three hydrides and three carbonyls), ωB97M-V is off by a mean of 0.25 eV (2.1%), which passes the limit of 3% that was set beforehand, as do its trends. It had no case like this one, so this counts as unchecked.", "Vertical affinities and the other thresholds have no check of their own."], "check_of_the_search": "120 of these molecules, of up to 25 atoms, were drawn at random and calculated again from other starts, with twice the search. Of 63 main-group ones, 59 kept their ionisation energies and adiabatic affinity within 0.05 eV (about 0.5% of an ionisation energy), and in 1 a value changed by over 0.2 eV or only one search found the ion. Of 57 with a transition metal, 54 kept their ionisation energies and adiabatic affinity within 0.05 eV (about 0.5% of an ionisation energy), and in none a value changed by over 0.2 eV or only one search found the ion.", "check_in_a_second_code": "Psi4 1.11 repeated ωB97M-V's single points for 56 small molecules drawn at random, from its own first guess and with no search for the electronic state. Of 99 adiabatic ionisation energies and affinities, 88 agree within 0.02 eV (about 0.2% of an ionisation energy, or 1% of an affinity), and 9 differ by over 0.1 eV. In 8 of those Psi4's total energies are the higher, as they would be if it stopped in a higher state. The median difference is 0.3 meV. ", "doubts": ["Some of these results are doubtful; see the notes after them."], "ionisation": {"vertical_ionisation_energy": {"eV": {"ωB97M-V": 9.32, "PBE0-D3(BJ)": 8.69, "r²SCAN-D4": 8.26, "B2GP-PLYP-D3(BJ)": 9.45}, "agreement": "They agree on its sign, and span 1.19 eV (13% of ωB97M-V's).", "of_which_eV": {"spin–orbit": 0.0}}, "adiabatic_ionisation_energy": {"eV": {"ωB97M-V": 8.69, "PBE0-D3(BJ)": 8.49, "r²SCAN-D4": 8.3, "B2GP-PLYP-D3(BJ)": 8.81}, "agreement": "They agree on its sign, and span 0.51 eV (6% of ωB97M-V's).", "of_which_eV": {"zero-point": -0.05, "spin–orbit": 0.0}}, "the_ion's_relaxation_from_the_neutral's_structure_in_ωB97M-V_eV": -0.58, "the_orbital_that_is_emptied_in_ωB97M-V": {"percent_on": {"O 2p": 77, "H 1s": 11, "C 2p": 10}, "rms_radius_Å": 2.5, "without_that_electron_it_is_a": "doublet"}}, "attachment": {"vertical_electron_affinity": {"eV": {"ωB97M-V": 0.01, "PBE0-D3(BJ)": 0.2, "r²SCAN-D4": 0.25, "B2GP-PLYP-D3(BJ)": 0.08}, "agreement": "They leave its sign open, as one is within 0.05 eV of zero, and span 0.24 eV.", "of_which_eV": {"spin–orbit": 0.0}}, "adiabatic_electron_affinity": {"eV": {"ωB97M-V": 0.18, "PBE0-D3(BJ)": 0.33, "r²SCAN-D4": 0.4, "B2GP-PLYP-D3(BJ)": 0.2}, "agreement": "They agree on its sign, and span 0.22 eV (122% of ωB97M-V's).", "of_which_eV": {"zero-point": 0.05, "spin–orbit": 0.0}}, "anion's_vertical_detachment_energy": {"eV": {"ωB97M-V": 0.55, "PBE0-D3(BJ)": 0.68, "r²SCAN-D4": 0.67, "B2GP-PLYP-D3(BJ)": 0.62}, "agreement": "They agree on its sign, and span 0.13 eV (24% of ωB97M-V's).", "of_which_eV": {"spin–orbit": 0.0}}, "the_ion's_relaxation_from_the_neutral's_structure_in_ωB97M-V_eV": -0.12, "the_extra_electron's_orbital_in_the_relaxed_anion_in_ωB97M-V": {"percent_on": {"Sc 4s": 42, "Sc 3d": 26, "beyond the free atoms' filled and partly filled shells": 28}, "rms_radius_Å": 2.5, "without_that_electron_it_is_a": "singlet"}}, "breaking": {"a_threshold_is": "The least energy that an electron has to bring, for two parts at rest in their lowest forms. An ion can appear later than that, since no barrier or rate of breaking is calculated, and attachment happens only at the molecule's resonances, which aren't calculated either. A negative threshold means that the step gives out energy. To break a bond into neutrals or an ion pair, an electron usually has to excite the molecule first, which can take several eV more than the energy given. Only the breaks that are listed were calculated, and another, such as one within a ligand or the loss of H2 or HX, may need less.", "breaks": [{"parts": [{"species": "Sc(OEt)2", "name": "diethoxoscandium", "spins": {"Sc(OEt)2": "doublet", "Sc(OEt)2⁺": "singlet", "Sc(OEt)2⁻": "singlet"}, "in_ωB97M-V_eV": {"adiabatic ionisation energy": 5.58, "adiabatic electron affinity": 0.67}}, {"species": "OEt", "name": "ethoxyl radical", "spins": {"OEt": "doublet", "OEt⁺": "singlet", "OEt⁻": "singlet"}, "in_ωB97M-V_eV": {"adiabatic ionisation energy, to OEt⁺ (rearranged)": 6.28, "adiabatic electron affinity": 1.55}, "notes": ["OEt⁺ has 1 stretched or broken C–H bond (1.89 Å) and 1 new O–H contact at a bonding distance (0.98 Å).", "In the search's def2-SVP, the lowest form with the neutral's bonds is a triplet 3.9 eV higher, which may not be a minimum."]}], "thresholds": [{"bond dissociation energy at 0 K": "Sc(OEt)3 → Sc(OEt)2 + OEt", "eV": {"ωB97M-V": 4.82, "PBE0-D3(BJ)": 4.63, "r²SCAN-D4": 4.65, "B2GP-PLYP-D3(BJ)": 4.93}, "agreement": "They agree on its sign, and span 0.30 eV (6% of ωB97M-V's).", "of_which_eV": {"zero-point": -0.14, "spin–orbit": 0.0}}, {"dissociative ionisation": "e⁻ + Sc(OEt)3 → Sc(OEt)2⁺ + OEt + 2 e⁻", "eV": {"ωB97M-V": 10.4, "PBE0-D3(BJ)": 10.23, "r²SCAN-D4": 10.15, "B2GP-PLYP-D3(BJ)": 10.53}, "agreement": "They agree on its sign, and span 0.38 eV (4% of ωB97M-V's).", "of_which_eV": {"zero-point": -0.11, "spin–orbit": 0.0}, "dissociation_energy_of_Sc(OEt)3⁺_into_these_in_ωB97M-V_eV": 1.71}, {"dissociative ionisation": "e⁻ + Sc(OEt)3 → Sc(OEt)2 + OEt⁺ (rearranged) + 2 e⁻", "eV": {"ωB97M-V": 11.1, "PBE0-D3(BJ)": 11.04, "r²SCAN-D4": 11.09, "B2GP-PLYP-D3(BJ)": 11.22}, "agreement": "They agree on its sign, and span 0.18 eV (2% of ωB97M-V's).", "of_which_eV": {"zero-point": -0.03, "spin–orbit": 0.0}, "dissociation_energy_of_Sc(OEt)3⁺_into_these_in_ωB97M-V_eV": 2.4}, {"dissociative attachment": "e⁻ + Sc(OEt)3 → Sc(OEt)2⁻ + OEt", "eV": {"ωB97M-V": 4.15, "PBE0-D3(BJ)": 4.07, "r²SCAN-D4": 4.15, "B2GP-PLYP-D3(BJ)": 4.3}, "agreement": "They agree on its sign, and span 0.23 eV (6% of ωB97M-V's).", "of_which_eV": {"zero-point": -0.19, "spin–orbit": 0.0}, "dissociation_energy_of_Sc(OEt)3⁻_into_these_in_ωB97M-V_eV": 4.32}, {"dissociative attachment": "e⁻ + Sc(OEt)3 → Sc(OEt)2 + OEt⁻", "eV": {"ωB97M-V": 3.27, "PBE0-D3(BJ)": 3.17, "r²SCAN-D4": 3.15, "B2GP-PLYP-D3(BJ)": 3.32}, "agreement": "They agree on its sign, and span 0.17 eV (5% of ωB97M-V's).", "of_which_eV": {"zero-point": -0.14, "spin–orbit": 0.0}, "dissociation_energy_of_Sc(OEt)3⁻_into_these_in_ωB97M-V_eV": 3.45}, {"ion pair": "e⁻ + Sc(OEt)3 → Sc(OEt)2⁺ + OEt⁻ + e⁻", "eV": {"ωB97M-V": 8.86, "PBE0-D3(BJ)": 8.78, "r²SCAN-D4": 8.66, "B2GP-PLYP-D3(BJ)": 8.93}, "agreement": "They agree on its sign, and span 0.27 eV (3% of ωB97M-V's).", "of_which_eV": {"zero-point": -0.1, "spin–orbit": 0.0}}]}], "notes": ["In ωB97M-V the lowest dissociative ionisation here is e⁻ + Sc(OEt)3 → Sc(OEt)2⁺ + OEt + 2 e⁻, at 10.40 eV. It's the lowest in the other methods too.", "In ωB97M-V the lowest dissociative attachment here is e⁻ + Sc(OEt)3 → Sc(OEt)2 + OEt⁻, at 3.27 eV. It's the lowest in the other methods too."]}, "structures": [{"species": "Sc(OEt)3", "spin": "singlet", "in_ωB97X-D3(BJ)": {"parts": [{"part": "Sc", "count": 1, "Hirshfeld_charge_e": 0.81}, {"part": "OEt", "count": 3, "distances_Å": {"Sc–O": 1.879}, "Hirshfeld_charge_e": -0.27}], "angles_degrees": {"O–Sc–O": [118, 121]}, "zero_point_energy_eV": 5.734, "atoms_Å": "Sc 0.000 0.000 0.000; C 1.209 -1.546 3.556; C -0.168 -1.503 2.906; O -0.132 -0.866 1.663; H 1.168 -2.047 4.537; H 1.598 -0.526 3.702; H 1.919 -2.096 2.917; H -0.557 -2.533 2.788; H -0.875 -0.972 3.572; C 1.848 2.755 -2.091; C 1.560 2.793 -0.595; O 0.908 1.634 -0.165; H 2.355 3.676 -2.422; H 2.494 1.897 -2.337; H 0.910 2.650 -2.661; H 0.937 3.676 -0.357; H 2.507 2.916 -0.034; C -0.704 -0.236 -3.902; C -1.143 -1.203 -2.809; O -0.716 -0.784 -1.546; H 0.394 -0.146 -3.919; H -1.125 0.767 -3.721; H -1.041 -0.579 -4.894; H -0.740 -2.212 -3.020; H -2.246 -1.297 -2.814"}}, {"species": "Sc(OEt)3⁺", "spin": "doublet", "⟨S²⟩_in_ωB97M-V": 0.75, "starts_relaxed": {"by the learned potential": 36, "by DFT": 3}, "in_ωB97X-D3(BJ)": {"parts": [{"part": "Sc", "count": 1, "Hirshfeld_charge_e": 0.9, "Hirshfeld_spin": 0.01}, {"part": "OEt", "count": 2, "distances_Å": {"Sc–O": 1.815}, "Hirshfeld_charge_e": -0.14, "Hirshfeld_spin": 0.01}, {"part": "OEt", "count": 1, "distances_Å": {"Sc–O": 2.163}, "Hirshfeld_charge_e": 0.37, "Hirshfeld_spin": 0.96}], "angles_degrees": {"O–Sc–O": [108, 109, 120]}, "zero_point_energy_eV": 5.683, "atoms_Å": "Sc 0.000 0.000 0.000; C 3.181 -1.678 1.168; C 1.787 -2.150 1.542; O 0.791 -1.356 0.911; H 3.942 -2.299 1.664; H 3.337 -0.633 1.479; H 3.342 -1.749 0.080; H 1.628 -3.199 1.239; H 1.630 -2.095 2.632; C 3.130 1.708 -1.634; C 2.030 2.350 -0.807; O 0.983 1.424 -0.541; H 3.944 2.428 -1.807; H 3.553 0.835 -1.112; H 2.750 1.389 -2.617; H 1.593 3.214 -1.334; H 2.424 2.710 0.157; C 0.997 -1.761 -2.751; C -0.490 -1.493 -2.794; O -1.012 -0.824 -1.724; H 1.248 -2.403 -1.891; H 1.562 -0.818 -2.673; H 1.320 -2.276 -3.668; H -1.127 -2.403 -2.931; H -0.825 -0.903 -3.689"}}, {"species": "Sc(OEt)3⁻", "spin": "doublet", "⟨S²⟩_in_ωB97M-V": 0.75, "starts_relaxed": {"by the learned potential": 36, "by DFT": 3}, "in_ωB97X-D3(BJ)": {"parts": [{"part": "Sc", "count": 1, "Hirshfeld_charge_e": 0.14, "Hirshfeld_spin": 0.94}, {"part": "OEt", "count": 3, "distances_Å": {"Sc–O": 1.932}, "Hirshfeld_charge_e": -0.38, "Hirshfeld_spin": 0.02}], "angles_degrees": {"O–Sc–O": [109]}, "zero_point_energy_eV": 5.682, "atoms_Å": "Sc 0.000 0.000 0.000; C 1.115 -2.614 2.209; C 1.080 -1.180 2.744; O 0.578 -0.283 1.822; H 1.493 -3.320 2.971; H 1.766 -2.677 1.321; H 0.107 -2.928 1.896; H 0.472 -1.163 3.676; H 2.112 -0.890 3.049; C 3.580 0.347 0.092; C 2.834 0.875 -1.135; O 1.464 0.734 -1.024; H 4.671 0.498 -0.003; H 3.225 0.858 1.002; H 3.385 -0.730 0.226; H 3.209 0.340 -2.038; H 3.104 1.945 -1.283; C 1.212 -2.582 -2.196; C -0.159 -2.772 -1.542; O -0.533 -1.689 -0.771; H 1.991 -2.461 -1.425; H 1.217 -1.668 -2.810; H 1.479 -3.446 -2.832; H -0.133 -3.700 -0.925; H -0.911 -2.960 -2.341"}}], "notes_on_the_results": {"doubts": ["OEt keeps 1 imaginary mode, of up to 64i cm⁻¹, which pushing the atoms that way didn't remove."]}, "run_times": ["ωB97X-D3(BJ) relaxations of a neutral species, with its vibrations, and its single points in four functionals and with spin–orbit coupling, and its ions at that structure, its Hartree–Fock orbitals and its dipole in small fields, in PySCF (25 atoms): 1,329 s on 16 vCPUs (Intel Xeon).", "search over the ions' shapes, conformers and spins, with the learned potential OrbMol-v2, 3 runs (8 to 25 atoms): 68 to 123 s each on 4 vCPUs (AMD EPYC, Intel Xeon).", "ωB97X-D3(BJ) relaxations of a cation, with its vibrations, and its single points in four functionals and with spin–orbit coupling, in PySCF (25 atoms): 1,549 s on 16 vCPUs (Intel Xeon).", "ωB97X-D3(BJ) relaxations of an anion, with its vibrations, and its single points in four functionals and with spin–orbit coupling, in PySCF (25 atoms): 3,014 s on 16 vCPUs (AMD EPYC).", "ωB97X-D3(BJ) relaxations of a neutral species, with its vibrations, and its single points in four functionals and with spin–orbit coupling, and its ions at that structure, its Hartree–Fock orbitals and its dipole in small fields, in PySCF (17 atoms): 892 s on 8 vCPUs (Intel Xeon).", "ωB97X-D3(BJ) relaxations of a cation, with its vibrations, and its single points in four functionals and with spin–orbit coupling, in PySCF (17 atoms): 651 s on 8 vCPUs (AMD EPYC).", "ωB97X-D3(BJ) relaxations of an anion, with its vibrations, and its single points in four functionals and with spin–orbit coupling, in PySCF (17 atoms): 1,575 s on 8 vCPUs (AMD EPYC).", "ωB97X-D3(BJ) relaxations of a neutral species, with its vibrations, and its single points in four functionals and with spin–orbit coupling, and its ions at that structure, its Hartree–Fock orbitals and its dipole in small fields, in PySCF (8 atoms): 363 s on 4 vCPUs (AMD EPYC).", "ωB97X-D3(BJ) relaxations of a cation, with its vibrations, and its single points in four functionals and with spin–orbit coupling, in PySCF (8 atoms): 271 s on 4 vCPUs (AMD EPYC).", "ωB97X-D3(BJ) relaxations of an anion, with its vibrations, and its single points in four functionals and with spin–orbit coupling, in PySCF (8 atoms): 289 s on 4 vCPUs (AMD EPYC)."]}